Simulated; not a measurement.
{"formula": "RbPHS3", "space_group": "C2/m", "property": "orbital make-up of the electronic states", "method": {"name": "r²SCAN, with Löwdin's projections of the states", "program": "our DFT code", "known_error": "In our tests on 61 crystals, our DFT code and VASP agreed within 0.05 eV on a centre and 1 point on a share nine times in ten, but another choice of orbitals often changes a share by 10 to 60% of itself, and typically moves a centre by 0.1 eV, or by 0.3 for an early metal's d and 0.7 for a metal's p."}, "notes": ["Our DFT code projects the states on free atoms' orbitals, made orthogonal by Löwdin's method, and our own script averages over energy, so counts and shares are approximate.", "A shell's centre is the mean energy of the middle 80% of its filled states, over all its element's atoms, and its marks are the means around their 10% and 90% points. Its count includes its share of the bonds, so a formally empty shell has one too.", "Energies are from the valence-band top, and states are counted down to −12 eV, or −17 for Rb 4p, P 3p and S 3p. A shell may have gaps between its marks, so its centre is a mean and needn't be a level. Weight in a distant band can pull a mark far out, and the centre too.", "The shares of the highest filled and the lowest empty state are means over any states that are degenerate with them. Those within 0.3 eV can differ, since a flatter band nearby can outweigh that state.", "The rest of the states lies in shells that aren't named, such as most elements' outer s, or in no orbital, as between the atoms. Most metals' empty p shells aren't projected on, so their neighbours' counts and shares take in part of that weight.", "These states are calculated without spin–orbit coupling, which would split Rb 4p.", "The remaining notes are on the crystal's structure and ground state.", "The gap in r²SCAN is typically 20 to 30% too narrow, by our tests."], "structure": {"cell": {"a": 12.401, "b": 7.127, "c": 6.65, "beta": 103.97}, "sites": [["Rb", "4i", 0.1966, 0, 0.6951], ["P", "4i", 0.4721, 0, 0.3249], ["H", "4g", 0, 0.2741, 0], ["S", "4i", 0.3077, 0, 0.2341], ["S", "8j", 0.0476, 0.2618, 0.2523]], "relaxed_in": "r²SCAN", "starting_structure": "a calculated one from the Alexandria database"}, "values": {"filled_shells": {"Rb 4p": {"electrons_per_atom": 6.0, "centre_eV": -10.02, "lower_mark_eV": -10.1, "upper_mark_eV": -9.9}, "P 3p": {"electrons_per_atom": 2.9, "centre_eV": null, "lower_mark_eV": null, "upper_mark_eV": -3.1}, "H 1s": {"electrons_per_atom": 0.6, "centre_eV": -5.84, "lower_mark_eV": -8.9, "upper_mark_eV": -3.9}, "S 3p": {"electrons_per_atom": 4.7, "centre_eV": -2.25, "lower_mark_eV": -6.1, "upper_mark_eV": -0.5}}, "shares_within_0.3_eV_of_the_valence_band_top_percent": {"S 3p": 98, "the rest": 1}, "shares_within_0.3_eV_of_the_conduction_band_bottom_percent": {"S 3p": 46, "P 3p": 11, "H 1s": 3, "the rest": 39}, "shares_of_the_highest_filled_state_percent": {"S 3p": 99, "the rest": 1}, "shares_of_the_lowest_empty_state_percent": {"S 3p": 46, "P 3p": 14, "H 1s": 5, "the rest": 36}}, "ground_state": {"method": "r²SCAN", "program": "our DFT code", "energy_above_hull_meV_per_atom": 0, "magnetic_order": "none"}, "notes_on_the_results": {"notes": ["Part of P 3p lies far down, among the s bands, which pull its lower mark down to −13.1 eV, and can pull its centre too, which comes out at −6.97 eV, so neither is given as a value.", "The highest energy at which Rb 4p holds most of the states is −9.91 eV, with no empty range between that and the next filled states."]}, "run_times": {"this_property": ["Our DFT code, r²SCAN single point with density of states (12 atoms, 4×4×4 k-mesh, 9×9×9 k-mesh for the density of states): 25 s on 16 vCPUs (Intel Xeon)."]}}